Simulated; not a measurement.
{"material": "amorphous SiO₂/largely crystalline HfO₂ with an oxide layer of 75% Zr and 25% Al", "family": "dipole layers between amorphous silica and largely crystalline hafnia", "design": {"dopant": "Zr", "codopant": "Al", "share": 25}, "added_cations_1e14_per_cm2": {"Al": 1.81, "Zr": 5.44}, "method": "Learned potentials made this structure. NEP89 quenched the two films, and PET-MAD relaxed them, and then, with every mass set to 25 u, melted the middle of the stack at 5000 K, held it at 3200 K for 4.5 ps, cooled it to 1400 K in 9 ps and then to 100 K, and relaxed it. r²SCAN at 500 eV (PAW, Γ point, dipole correction) then relaxed it for up to 12 steps, towards 0.12 eV/Å. Atoms tagged 0 stayed where the potentials put them, and those tagged 2 moved as one body. The undoped stacks' and crystalline oxides' values were calculated beforehand in the DFT code, with the same PAW files. A threshold shift is the vacuum step of a blank, which is the same stack with a layer of HfO₂, less this stack's.", "check_against_measurements": "This method missed its check: for six elements, differences between mean shifts were 0.32 V off, where 0.25 was allowed and predicting no change gives 0.44. That supports a large change's direction, and not its size. The other quantities are unchecked. Measured with Al alone, in other stacks: +40 mV for each 10¹⁴/cm² (Suarez-Segovia et al., IEEE Electron Device Letters), and +0.12 V for 0.56 nm of its oxide (Zheng et al., IEEE Transactions on Electron Devices, 2022). No measured shift was compared for Zr.", "limits": "There is no silicon channel, gate metal or fixed charge, and the layer was put at the interface by hand. The potentials have no explicit long-range electrostatics. PET-MAD's energies favour large dipoles more than r²SCAN's do, so it probably exaggerates differences between layers. The slab's free faces can set its gap. The melt's height is fixed by an assumed volume for each oxide, which the added thickness mostly repeats.", "note": "This is one small glass. Its step scatters from glass to glass by 0.6 to 1.2 V, depending on the layer, so only the mean of many is a prediction. A state's shares are as the DFT code divides it among the atoms, and another division would give other shares.", "zero_of_the_shifts": "The blank only adds HfO₂ to HfO₂, which should shift nothing, yet its vacuum step lies 0.26 ± 0.05 V from that of the stack with no layer, for an unknown cause. So the zero of these shifts is unsure by about that much, and those from the blank were mostly more negative than the measured ones. This layer's mean shift is negative from the blank and positive from the stack with no layer, so the calculation doesn't show which way it moves a threshold.", "threshold_shift_of_all_cells_V": {"mean": -0.049, "standard_error": 0.066, "cells": 128, "mean_from_the_stack_with_no_layer": 0.216}, "r2SCAN": {"vacuum_step_hafnia_less_silica_eV": -2.235, "slab_gap_eV": 4.024, "highest_filled_state_shares": {"O": 0.97, "Si": 0.03, "Hf": 0.0, "Zr": 0.0, "Al": 0.0}, "lowest_empty_state_shares": {"O": 0.39, "Si": 0.0, "Hf": 0.59, "Zr": 0.02, "Al": 0.0}, "threshold_shift_V": 1.269, "largest_force_left_eV_per_angstrom": 0.062, "dopants": {"Al": {"effective_coordination_number": 3.89, "oxygen_bond_angstrom": 1.781, "share_of_its_oxygens_on_Si": 0.5, "share_of_its_oxygens_on_Hf": 0.38}, "Zr": {"effective_coordination_number": 5.21, "oxygen_bond_angstrom": 2.073, "share_of_its_oxygens_on_Si": 0.37, "share_of_its_oxygens_on_Hf": 0.56}}, "Si_O_Si_bridges": 41, "oxygens_on_one_Si": 14, "O_O_bonds": 0}, "HSE06_on_that_structure": {"vacuum_step_hafnia_less_silica_eV": -2.369, "slab_gap_eV": 5.167}, "structure_from_the_learned_potentials": {"cell_angstrom": [10.5, 10.5, 29.0], "elements": "O Si Si Si O O O Si O O O O O O O Si O O Si Si O O Si O O Si O O Si O Si O Si O Si O O O Si O O O O O Si Si O O O Si O O O O Si O O Si O O O O O Si O Si O Si Si Si O O O O Hf O O O Hf Hf O Hf O Hf Hf O O Hf O O O O Hf O O O O Hf Hf O O O Hf O O Hf O O O O Hf O Hf Hf O O Hf Hf Hf O O O O O O O O O Hf O O Hf Hf Hf Hf O O O O Hf O O O O O O O Zr O Al Zr O O Al O O Zr Zr O O O Zr O Zr O O O", "tags": "00010101100101010011101101110001011110000001000010010101011110101100010112121211111222221212111212222222112122211212121121221211112122121122211111111111111111111111111", "positions_angstrom": [[7.743, 0.365, 5.557], [9.655, 6.299, 8.176], [7.18, 1.645, 6.432], [8.522, 5.641, 10.844], [1.966, 5.513, 5.759], [9.097, 4.288, 15.487], [10.245, 7.582, 7.391], [2.545, 9.746, 10.337], [2.526, 0.863, 10.553], [6.762, 8.245, 5.363], [7.498, 1.3, 8.01], [8.172, 1.519, 11.202], [8.402, 5.485, 7.525], [7.346, 9.876, 9.995], [0.429, 5.288, 8.097], [7.623, 0.012, 11.445], [3.124, 0.401, 6.784], [3.268, 7.054, 7.521], [2.334, 1.571, 14.219], [5.908, 7.75, 14.452], [6.912, 5.418, 10.74], [9.973, 4.476, 5.806], [5.47, 6.075, 11.079], [4.609, 5.126, 12.055], [5.882, 6.712, 7.35], [1.57, 9.228, 13.036], [8.876, 6.374, 12.258], [3.354, 5.609, 14.565], [1.796, 0.036, 7.653], [5.55, 1.588, 6.233], [4.544, 6.226, 8.108], [1.444, 9.138, 11.39], [3.195, 3.532, 8.2], [9.178, 6.598, 9.687], [9.253, 2.753, 11.408], [6.13, 6.018, 18.022], [0.829, 1.752, 14.864], [1.057, 1.199, 8.548], [6.973, 10.341, 8.559], [4.412, 6.795, 5.223], [4.245, 4.676, 7.726], [9.366, 8.758, 5.371], [4.045, 2.17, 8.309], [5.886, 7.581, 11.596], [7.913, 9.271, 5.952], [8.308, 4.665, 6.128], [7.144, 5.593, 5.324], [2.264, 9.379, 8.699], [3.514, 5.97, 17.914], [2.872, 6.86, 5.944], [5.365, 10.351, 8.201], [4.645, 6.335, 9.699], [7.734, 9.245, 7.6], [3.973, 9.23, 10.949], [6.051, 6.814, 5.738], [0.235, 2.215, 10.94], [7.751, 3.126, 6.102], [2.183, 6.802, 14.673], [0.756, 3.95, 16.757], [0.668, 6.19, 14.583], [0.169, 9.053, 13.808], [1.903, 3.441, 7.188], [9.081, 4.13, 10.556], [0.908, 4.65, 6.665], [2.288, 0.142, 13.407], [5.175, 8.993, 12.007], [0.64, 10.018, 6.682], [0.274, 8.526, 6.191], [4.538, 0.976, 7.351], [1.514, 1.987, 9.935], [1.712, 7.989, 5.553], [6.138, 10.317, 12.114], [8.712, 5.545, 17.987], [2.227, 5.802, 21.956], [9.891, 2.264, 19.6], [10.2, 2.307, 21.749], [3.842, 3.902, 16.608], [2.228, 9.303, 21.958], [4.505, 2.356, 19.721], [4.786, 5.95, 19.666], [2.265, 7.473, 16.157], [10.024, 5.739, 19.647], [0.828, 7.538, 20.088], [3.693, 9.301, 23.356], [6.358, 0.558, 22.254], [7.473, 2.31, 21.956], [4.945, 5.808, 21.772], [6.358, 7.556, 22.254], [0.883, 9.276, 18.149], [4.988, 0.555, 23.728], [7.349, 8.42, 14.324], [7.803, 4.059, 23.773], [9.931, 9.308, 19.594], [6.106, 4.171, 20.063], [0.873, 4.016, 19.82], [7.47, 9.308, 21.959], [5.265, 7.912, 15.985], [3.693, 2.301, 23.356], [8.95, 2.307, 23.337], [10.242, 7.557, 23.703], [7.802, 0.56, 23.772], [10.198, 5.806, 21.749], [3.692, 5.802, 23.354], [4.945, 9.307, 21.773], [8.844, 7.528, 19.553], [2.144, 7.657, 18.186], [2.545, 7.551, 23.772], [6.115, 9.071, 18.176], [2.545, 4.052, 23.772], [4.988, 7.553, 23.729], [1.113, 0.552, 22.237], [3.513, 7.655, 19.745], [2.301, 4.232, 18.093], [1.113, 4.052, 22.234], [0.357, 1.603, 17.859], [2.545, 0.551, 23.777], [10.17, 5.767, 16.245], [8.95, 5.806, 23.336], [7.289, 4.063, 18.402], [3.602, 4.201, 19.781], [10.243, 4.053, 23.705], [8.776, 0.583, 19.857], [10.24, 0.556, 23.704], [4.988, 4.055, 23.73], [8.414, 2.332, 17.958], [4.946, 2.308, 21.773], [6.101, 0.521, 20.034], [6.025, 7.554, 20.211], [4.776, 9.249, 19.743], [6.039, 6.12, 14.5], [2.228, 2.3, 21.958], [7.765, 7.566, 17.85], [1.112, 7.553, 22.234], [8.949, 9.306, 23.336], [7.259, 0.55, 18.353], [7.472, 5.807, 21.957], [0.828, 6.064, 18.03], [8.081, 1.961, 15.264], [7.803, 7.556, 23.771], [6.358, 4.057, 22.255], [10.198, 9.306, 21.749], [3.532, 9.465, 17.805], [0.846, 0.555, 20.12], [6.487, 4.097, 16.379], [2.349, 3.383, 9.639], [8.556, 9.504, 17.961], [2.959, 2.287, 18.287], [10.0, 2.422, 16.108], [8.671, 9.533, 12.138], [3.968, 4.224, 13.414], [7.561, 3.566, 14.376], [3.558, 0.481, 19.916], [8.881, 3.23, 12.914], [5.008, 9.44, 16.8], [5.388, 3.33, 14.234], [2.803, 2.896, 13.405], [4.972, 5.563, 16.217], [9.028, 8.06, 13.352], [3.414, 1.328, 15.449], [2.394, 7.883, 13.486], [8.81, 3.992, 19.89], [2.052, 0.493, 18.47], [4.855, 8.629, 13.574], [5.038, 2.324, 16.072], [8.892, 7.321, 16.228], [5.812, 2.385, 18.185], [5.848, 0.446, 16.542]]}, "structure_after_r2SCAN": {"cell_angstrom": [10.5, 10.5, 29.0], "elements": "O Si Si Si O O O Si O O O O O O O Si O O Si Si O O Si O O Si O O Si O Si O Si O Si O O O Si O O O O O Si Si O O O Si O O O O Si O O Si O O O O O Si O Si O Si Si Si O O O O Hf O O O Hf Hf O Hf O Hf Hf O O Hf O O O O Hf O O O O Hf Hf O O O Hf O O Hf O O O O Hf O Hf Hf O O Hf Hf Hf O O O O O O O O O Hf O O Hf Hf Hf Hf O O O O Hf O O O O O O O Zr O Al Zr O O Al O O Zr Zr O O O Zr O Zr O O O", "tags": "00010101100101010011101101110001011110000001000010010101011110101100010112121211111222221212111212222222112122211212121121221211112122121122211111111111111111111111111", "positions_angstrom": [[7.743, 0.365, 5.557], [9.655, 6.299, 8.176], [7.18, 1.645, 6.432], [8.599, 5.69, 10.833], [1.966, 5.513, 5.759], [9.37, 4.377, 15.423], [10.245, 7.582, 7.391], [2.632, 9.77, 10.308], [2.593, 0.885, 10.513], [6.762, 8.245, 5.363], [7.498, 1.3, 8.01], [8.221, 1.622, 11.192], [8.402, 5.485, 7.525], [7.42, 9.929, 9.991], [0.429, 5.288, 8.097], [7.727, 0.097, 11.416], [3.124, 0.401, 6.784], [3.268, 7.054, 7.521], [2.586, 1.592, 14.196], [6.146, 7.805, 14.383], [6.998, 5.458, 10.72], [9.973, 4.476, 5.806], [5.564, 6.135, 11.037], [4.74, 5.201, 12.045], [5.882, 6.712, 7.35], [1.778, 9.258, 13.021], [8.975, 6.425, 12.245], [3.626, 5.662, 14.543], [1.796, 0.036, 7.653], [5.55, 1.588, 6.233], [4.544, 6.226, 8.108], [1.569, 9.162, 11.393], [3.195, 3.532, 8.2], [9.214, 6.66, 9.677], [9.348, 2.816, 11.359], [6.443, 6.085, 17.943], [1.078, 1.795, 14.814], [1.057, 1.199, 8.548], [6.973, 10.341, 8.559], [4.412, 6.795, 5.223], [4.245, 4.676, 7.726], [9.366, 8.758, 5.371], [4.045, 2.17, 8.309], [6.004, 7.65, 11.509], [7.913, 9.271, 5.952], [8.308, 4.665, 6.128], [7.144, 5.593, 5.324], [2.264, 9.379, 8.699], [3.821, 6.058, 17.821], [2.872, 6.86, 5.944], [5.365, 10.351, 8.201], [4.681, 6.36, 9.693], [7.734, 9.245, 7.6], [4.084, 9.307, 10.926], [6.051, 6.814, 5.738], [0.303, 2.224, 10.925], [7.751, 3.126, 6.102], [2.446, 6.843, 14.61], [1.024, 4.015, 16.711], [0.962, 6.182, 14.501], [0.38, 9.076, 13.797], [1.903, 3.441, 7.188], [9.171, 4.192, 10.517], [0.908, 4.65, 6.665], [2.533, 0.155, 13.397], [5.301, 9.05, 11.962], [0.64, 10.018, 6.682], [0.274, 8.526, 6.191], [4.538, 0.976, 7.351], [1.56, 1.991, 9.91], [1.712, 7.989, 5.553], [6.26, 10.377, 12.109], [9.016, 5.618, 17.92], [2.556, 5.881, 21.858], [10.223, 2.335, 19.506], [10.529, 2.386, 21.651], [4.135, 3.964, 16.551], [2.557, 9.382, 21.861], [4.809, 2.437, 19.631], [5.102, 6.034, 19.569], [2.503, 7.538, 16.081], [10.337, 5.805, 19.559], [1.16, 7.615, 19.998], [4.022, 9.38, 23.258], [6.687, 0.638, 22.156], [7.802, 2.389, 21.859], [5.274, 5.887, 21.674], [6.687, 7.636, 22.156], [1.199, 9.354, 18.068], [5.317, 0.634, 23.631], [7.568, 8.513, 14.272], [8.132, 4.138, 23.675], [10.252, 9.39, 19.499], [6.421, 4.236, 19.971], [1.195, 4.088, 19.749], [7.799, 9.387, 21.861], [5.529, 7.946, 15.926], [4.022, 2.38, 23.258], [9.279, 2.386, 23.239], [10.571, 7.636, 23.606], [8.131, 0.639, 23.674], [10.528, 5.885, 21.651], [4.021, 5.881, 23.256], [5.274, 9.386, 21.675], [9.183, 7.602, 19.461], [2.453, 7.732, 18.105], [2.874, 7.63, 23.674], [6.429, 9.141, 18.075], [2.874, 4.131, 23.674], [5.318, 7.632, 23.631], [1.442, 0.631, 22.139], [3.843, 7.733, 19.658], [2.609, 4.314, 17.998], [1.442, 4.131, 22.136], [0.662, 1.656, 17.762], [2.874, 0.63, 23.679], [10.468, 5.833, 16.167], [9.279, 5.885, 23.238], [7.603, 4.133, 18.312], [3.918, 4.292, 19.685], [10.572, 4.132, 23.607], [9.095, 0.661, 19.767], [10.57, 0.636, 23.607], [5.318, 4.134, 23.632], [8.726, 2.4, 17.877], [5.275, 2.388, 21.675], [6.432, 0.584, 19.944], [6.36, 7.634, 20.113], [5.094, 9.328, 19.644], [6.314, 6.178, 14.421], [2.557, 2.38, 21.86], [8.072, 7.632, 17.781], [1.442, 7.632, 22.136], [9.278, 9.385, 23.239], [7.586, 0.616, 18.264], [7.801, 5.886, 21.859], [1.132, 6.138, 17.955], [8.328, 2.049, 15.211], [8.132, 7.635, 23.673], [6.687, 4.136, 22.157], [10.527, 9.386, 21.651], [3.842, 9.527, 17.708], [1.176, 0.643, 20.023], [6.774, 4.163, 16.321], [2.371, 3.399, 9.64], [8.875, 9.569, 17.883], [3.262, 2.373, 18.223], [10.251, 2.494, 16.041], [8.838, 9.659, 12.08], [4.182, 4.26, 13.388], [7.805, 3.671, 14.34], [3.88, 0.551, 19.808], [9.073, 3.316, 12.872], [5.313, 9.5, 16.705], [5.623, 3.41, 14.206], [3.06, 2.906, 13.38], [5.262, 5.617, 16.137], [9.215, 8.163, 13.254], [3.656, 1.368, 15.445], [2.628, 7.92, 13.422], [9.126, 4.054, 19.806], [2.373, 0.571, 18.349], [5.054, 8.66, 13.541], [5.311, 2.361, 16.007], [9.17, 7.383, 16.151], [6.114, 2.432, 18.1], [6.147, 0.502, 16.441]]}, "run_times": ["melt and quench of 2 cells with the learned potential PET-MAD, 64 runs (167 atoms): 2,811 to 7,148 s each on 4 vCPUs (AMD EPYC, Intel Xeon).", "r²SCAN relaxation, 128 runs (167 atoms): 130 to 963 s each on 16 vCPUs (AMD EPYC, Intel Xeon).", "HSE06 single point, 4 runs (167 atoms): 444 to 1,041 s each on 16 vCPUs (AMD EPYC, Intel Xeon)."]}